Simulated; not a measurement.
{"formula": "Sr8Cu2Au", "space_group": "C2/m", "property": "relaxed structure and formation energy", "method": {"name": "r²SCAN", "program": "dft", "known_error": "On alloys and other crystals with few anions or none in our tests, it missed measured formation enthalpies by 0.05 eV per atom and volumes by 1.5% on average. Its competing phases and elements may have used any of our builds. Put on one zero, their energies agreed within 0.13 meV per atom in nine of ten, but about one magnetic run in fifty ended in another state."}, "notes": ["A learned potential took the relaxation's first steps, and DFT finished it. No distortion of lower symmetry was looked for, except any that an order of spins or orbitals brings, so the crystal may be unstable against one.", "The values with spin–orbit coupling rest on a further run, with no atom moved. All the others leave it out.", "The hull is built from a list of measured and predicted phases of these elements, in the same method. Most of those were relaxed by a learned potential and then loosely by DFT, which in a few left the potential's cell as it was.", "In our tests the cohesive energies of 22 transition metals missed by 0.4 eV per atom on average, and a compound carries its elements' errors in proportion.", "The states at the Fermi level are averaged over about 0.1 eV.", "A label such as Sr1 counts that element's sites, in the structure's order.", "The formation energy is relative to fcc Sr (ferromagnetic in r²SCAN, unlike the real metal; the moments lower that metal by about 8 meV per Sr atom), fcc Cu and fcc Au.", "Our list of phases has no other structure of this formula, so none was compared."], "caution": "Some of these results are doubtful; see the notes after them.", "structure": {"cell": {"a": 15.156, "b": 8.821, "c": 7.581, "beta": 108.51}, "sites": [["Sr", "4i", 0.1272, 0, 0.7516], ["Sr", "4i", 0.3765, 0, 0.2523], ["Sr", "8j", 0.1277, 0.2452, 0.2558], ["Cu", "4i", 0.2546, 0, 0.5055], ["Au", "2a", 0, 0, 0]], "relaxed_in": "r²SCAN", "before_relaxation": {"source": "a calculated one from the Alexandria database", "space_group": "C2/m", "cell": {"a": 13.835, "b": 9.586, "c": 7.482, "beta": 107.31}, "sites": [["Sr", "4i", 0.1339, 0, 0.7385], ["Sr", "4i", 0.416, 0, 0.2301], ["Sr", "8j", 0.147, 0.2131, 0.2528], ["Cu", "4i", 0.3068, 0, 0.5408], ["Au", "2a", 0, 0, 0]]}}, "values": {"formation_energy_eV_per_atom": -0.127, "energy_above_hull_meV_per_atom": 64, "cohesive_energy_eV_per_atom": 2.45, "band_gap_eV": 0.0, "states_at_fermi_level_per_eV_per_atom": 0.74, "unenhanced_sommerfeld_coefficient_mJ_per_K2_per_mol_of_atoms": 1.75, "density_g_per_cm3": 3.54, "volume_Å3_per_atom": 43.69, "magnetic_order": "none", "formation_energy_with_spin_orbit_eV_per_atom": -0.128, "band_gap_with_spin_orbit_eV": 0.0, "states_at_fermi_level_with_spin_orbit_per_eV_per_atom": 0.75, "dimensions_of_bonding": 3, "is_polar": false, "nearest_neighbours_Å": {"Sr–Cu": 3.06, "Sr–Au": 3.09}, "neighbours": {"Sr1": "1 Cu at 3.08 Å and 1 Au at 3.09 Å (Cu–Sr–Au 180°)", "Sr2": "1 Cu at 3.06 Å", "Sr3": "2 Cu at 3.08 and 3.11 Å and 1 Au at 3.13 Å", "Cu": "6 Sr (1 at 3.06, 3 at 3.08 and 2 at 3.11 Å) [octahedron]", "Au": "6 Sr (2 at 3.09 and 4 at 3.13 Å) [octahedron]"}, "lowest_mixture_of_other_formulas": [{"formula": "SrCu", "space_group": "P6_3/mmc", "share_of_atoms": 0.364, "formation_energy_eV_per_atom": -0.076, "structure_is_from": "the Materials Project"}, {"formula": "Sr5Au2", "space_group": "C2/c", "share_of_atoms": 0.318, "formation_energy_eV_per_atom": -0.513, "structure_is_by_analogy": true}, {"formula": "Sr", "share_of_atoms": 0.318}], "energy_above_that_mixture_meV_per_atom": 64}, "notes_on_the_results": {"notes": ["The crystal's relaxation moved far from the starting structure.", "The relaxation ended with a net 0.06 μB in its cell of 11 atoms, which counts as only a trace, so the final run had no spin."]}, "run_times": {"relaxation_and_ground_state": ["The learned potential PET-MAD, first guess at the structure, which DFT may not use (11 atoms): 12 s on 4 vCPUs (AMD EPYC).", "r²SCAN single point, 2 runs (11 atoms): 18 s (64 k-points, light settings) and 35 s (24 k-points, spin-polarised) on 4 vCPUs (AMD EPYC).", "r²SCAN single point (11 atoms, 64 k-points, spin-polarised, light settings): 37 s on 16 vCPUs (AMD EPYC).", "r²SCAN relaxation, 4 runs (11 atoms): from 21 s (196 k-points, 3 steps) to 2.9 min (80 k-points, spin-polarised, 11 steps) on 16 vCPUs (AMD EPYC), summing to 6.8 min.", "r²SCAN single point with band energies (11 atoms, 105 k-points, bands at 158 k-points): 23 s on 16 vCPUs (AMD EPYC).", "r²SCAN single point with density of states (11 atoms, 48 k-points, 384-point k-mesh for the density of states): 9 s on 16 vCPUs (AMD EPYC).", "r²SCAN+SOC single point with density of states (11 atoms, 48 k-points, 384-point k-mesh for the density of states): 81 s on 16 vCPUs (Intel Xeon).", "Together these used 2.5 vCPU-hours."]}}